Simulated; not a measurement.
{"formula": "Bi3Ru3O11", "space_group": "Pn-3", "property": "band gap", "method": {"name": "HSE06, without phonons or spin–orbit coupling", "program": "dft", "known_error": "In our one test on a magnet of a 4d or 5d metal HSE06's gap was about 2 eV wider than the measured one, and in 44 magnetic insulators of 3d metals it missed by 0.7 eV on average."}, "notes": ["The least direct gap is taken within one spin.", "Spin–orbit coupling, which is left out, may narrow or close this gap.", "In our tests on 266 insulators with bismuth, it took 0.45 eV off the gap in the median, and up to 1.7.", "HSE06 with spin–orbit coupling isn't set up here for magnets.", "An atomic sphere holds only a third to three quarters of a 4d or 5d ion's spin.", "The remaining notes are on the crystal's structure and ground state.", "Without a U, r²SCAN can turn an insulating oxide or halide with moments into a metal.", "The magnetic orders were compared without spin–orbit coupling, which is strong on Ru, and can change which is lowest.", "r²SCAN can give a metal moments that are too large, or that the real one lacks, and can choose the wrong order."], "caution": "Some of these results are doubtful; see the notes after them.", "values": {"band_gap_eV": 0.3, "gap_type": "between opposite spins", "valence_top_at": "Γ", "conduction_bottom_at": "M", "least_direct_gap_eV": 0.53, "least_direct_gap_at": "R", "band_gap_with_spin_orbit_eV": null, "sizes_of_the_largest_moments_within_atomic_spheres_μB": {"Ru": 1.3, "O": 0.12}}, "structure": {"origin_choice": 2, "cell": {"a": 9.312}, "sites": [["Bi", "4b", 0, 0, 0], ["Bi", "8e", 0.3837, 0.3837, 0.3837], ["Ru", "12g", 0.113, 0.75, 0.25], ["O", "8e", 0.1475, 0.1475, 0.1475], ["O", "12f", 0.59, 0.25, 0.25], ["O", "24h", 0.0364, 0.1002, 0.7561]], "relaxed_in": "r²SCAN", "starting_structure": "a measured one from the Crystallography Open Database"}, "ground_state": {"method": "r²SCAN", "program": "dft", "energy_above_hull_meV_per_atom": 0, "band_gap_eV": 0.0, "band_gap_with_spin_orbit_eV": 0.0, "magnetic_order": "ferrimagnetic", "kind_of_order_is_decided_in_this_method": false}, "notes_on_the_results": {"notes": ["The valence top is in the majority spin, and the conduction bottom in the other.", "HSE06's state is the lower of two that were found with the d or f orbitals filled differently, by 3 meV per atom.", "HSE06's run for the gap ends with other moments than the ground state's: the net moment per formula unit goes from 0.64 to 1.00 μB.", "HSE06 can hold up moments and open a false gap in a compound of a 4d or 5d metal that is really a metal, as many ruthenates and molybdates are.", "The remaining notes are on the crystal's structure and ground state.", "One compound that might be among its lowest competing phases, Bi₁₅Ru₁₆O₅₅ (from the Materials Project, space group Cm, with 172 atoms in its primitive cell), went uncalculated, so the energy above the hull may be too low.", "The magnetic order is undecided, since the lowest states are too close to rank with confidence.", "In its magnetic order, a distortion shifts atoms by up to 0.03 Å, which is averaged out in the structure that is given."]}, "run_times": {"this_property": ["HSE06 single point with band energies (68 atoms, 4 k-points, bands at 5 k-points, spin-polarised): 2.4 min on 32 vCPUs (AMD EPYC).", "PBEsol+U single point, 6 runs (68 atoms, 4 k-points, spin-polarised): 23 s to 2.0 min each on 4 vCPUs (AMD EPYC), summing to 5.9 min.", "PBEsol+U search for the lowest filling of the orbitals (68 atoms, 4 k-points, spin-polarised, light settings): 12 min on 16 vCPUs (AMD EPYC).", "HSE06 single point with band energies, 2 runs (68 atoms, 4 k-points, spin-polarised): 13 min (bands at 5 k-points) and 14 min (bands at 9 k-points) on 32 vCPUs (AMD EPYC).", "Together these used 20 vCPU-hours."]}}